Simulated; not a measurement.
{"formula": "Ti2SnO6", "space_group": "P-31m", "property": "effective masses", "method": {"name": "r²SCAN without spin–orbit coupling or phonons, as the bare bands' conductivity masses, averaged over each edge's carriers at 300 K", "program": "The DFT code and BoltzTraP2 26.3.1", "known_error": "In our tests against HSE06 with spin–orbit coupling, r²SCAN's mean masses were 8% off for the electrons of 12 semiconductors and 13% off for the holes of nine, which were mostly too light."}, "notes": ["A carrier's mass is the harmonic mean over directions.", "The distance to the next band is the least at one k-point, among the states within 0.1 eV of the edge.", "Coordinates of k are in the reciprocal axes of the conventional cell.", "The remaining notes are on the crystal's structure and ground state.", "The gap in r²SCAN is typically 20 to 30% too narrow, by our tests."], "values": {"electron_mass_mₑ": 0.91, "electron_masses_by_direction_mₑ": {"in the ab plane": 0.81, "along c": 1.2}, "electron_density_of_states_mass_mₑ": 1.4, "effective_density_of_conduction_states_at_300_K_per_cm3": 4.3e+19, "conduction_bottom_at": "near k = (0.33, 0.33, 0.3)", "distance_to_the_next_conduction_band_eV": 0.97, "hole_mass_mₑ": 1.6, "hole_masses_by_direction_mₑ": {"in the ab plane": 6.7, "along c": 0.65}, "hole_density_of_states_mass_mₑ": 4.7, "effective_density_of_valence_states_at_300_K_per_cm3": 2.5e+20, "valence_top_at": "Γ", "distance_to_the_next_valence_band_eV": 0.35}, "structure": {"cell": {"a": 5.012, "c": 4.449}, "sites": [["Ti", "2c", "1/3", "2/3", 0], ["Sn", "1b", 0, 0, 0.5], ["O", "6k", 0.3435, 0, 0.2356]], "relaxed_in": "r²SCAN", "starting_structure": "a calculated one from the Alexandria database"}, "ground_state": {"method": "r²SCAN", "program": "dft", "energy_above_hull_meV_per_atom": 45, "magnetic_order": "none"}, "run_times": {"this_property": ["r²SCAN single point with band energies, 3 runs (9 atoms, 5×5×5 k-mesh): from 5 s (bands at 1 k-point) to 12 s (bands at 252 k-points) on 4 vCPUs (AMD EPYC), summing to 26 s.", "r²SCAN single point with band energies, 3 runs (9 atoms, 5×5×5 k-mesh): from 6 s (bands at 282 k-points) to 8 s (bands at 320 k-points) on 16 vCPUs (AMD EPYC), summing to 20 s.", "BoltzTraP2, band interpolation and Boltzmann transport (9 atoms, 3 bands, 564 irreducible k-points): 8 s on 4 vCPUs (AMD EPYC).", "Together these used 7.6 vCPU-minutes."]}}